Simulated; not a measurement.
{"formula": "RuO2", "space_group": "P4_2/mnm", "property": "relaxed structure and ground state", "method": {"name": "vdW-DF2", "program": "VASP 6.6.1", "in_general": "The crystal is relaxed with density functional theory in VASP, a plane-wave PAW code, using vdW-DF2, a nonlocal van der Waals functional, with spin. DFT starts from a learned potential's guess (PET-MAD or PET-OMat) where that lies near the starting structure, and from the starting structure too where the guess goes far. A few collinear magnetic orders are tried wherever a moment survives, and the relaxation keeps the starting symmetry unless such an order lowers it. All this is at 0 K, for perfectly ordered crystals, without zero-point energy, spin–orbit coupling or a Hubbard U. VASP gives the energies, forces and stresses, and our own optimiser moves the atoms and the cell, with the stress corrected for the finite cutoff."}, "values": {"volume_Å3_per_atom": 11.32, "density_g_per_cm3": 6.51, "formation_energy_eV_per_atom": -1.358, "band_gap_eV": 0.0, "magnetic_order": "none"}, "structure": {"cell": {"a": 4.609, "c": 3.196}, "sites": [["Ru", "2a", 0, 0, 0], ["O", "4f", 0.305, 0.305, 0]], "relaxed_in": "vdW-DF2", "starting_structure": "a measured one from the Crystallography Open Database", "before_relaxation": {"space_group": "P4_2/mnm", "cell": {"a": 4.492, "c": 3.107}, "sites": [["Ru", "2a", 0, 0, 0], ["O", "4f", 0.3058, 0.3058, 0]]}}, "measured": ["Measured at an unlisted temperature: a = 4.492 Å and c = 3.107 Å (Baur and Khan, Acta Crystallographica B, 1971; COD 9007541). The relaxed volume is 8.3% larger. In the measured cell, the relaxed fractional coordinates put every atom within 0.01 Å of its measured place."], "notes_on_the_results": {"notes": ["Relaxed RuO₂: space group P4_2/mnm, 6 atoms in the primitive cell, 11.32 Å³ per atom, 6.51 g/cm³", "Neighbours: Ru has 6 O (2 at 1.99 and 4 at 2.04 Å) [RuO₆ octahedron, angles 77 to 103°]. O has 3 Ru (1 at 1.99 and 2 at 2.04 Å). The shortest Ru–Ru distance is 3.20 Å.", "Formation energy: −1.358 eV per atom, from hcp Ru (space group P6_3/mmc) and O₂ molecules.", "Magnetism: no moments. No lower state came from starting with parallel or opposed spins.", "Band gap (vdW-DF2): none, so it is a metal. The density of states at the Fermi level, averaged over about 0.1 eV, is 0.60 per eV per atom."]}, "run_times": {"this_calculation": ["VASP, vdW-DF2 single point, 11 runs: from 18 s (6 atoms, 200 k-points, light settings) to 2.0 min (12 atoms, 100 k-points, spin-polarised, light settings) on 16 vCPUs, summing to 11 min.", "The learned potential PET-OMat, finite-difference Hessian to precondition DFT's relaxation (6 atoms): 10 s on 4 vCPUs (AMD EPYC).", "VASP, vdW-DF2 relaxation (6 atoms, 300 k-points, 3 steps): 75 s on 16 vCPUs (AMD EPYC).", "VASP, vdW-DF2 single point with band energies (6 atoms, 648 k-points, bands at 165 k-points): 78 s on 16 vCPUs (AMD EPYC).", "Together these used 3.6 vCPU-hours."]}}